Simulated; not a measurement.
{"fragment": "I", "formula": "I", "covered_by": "Si*, 3 in the cell, or 2.6 a nm²", "face": "NiSi(111)", "about": "Part of a network of reactions for the thermal atomic layer deposition of NiSi on itself. The slab was cut from the crystal at rev-vdW-DF2's lattice (a = 5.156, b = 3.364, c = 5.600 Å), and is 8.2 Å thick, with its lowest 57% of atoms held and Ni and Si outermost. In rev-vdW-DF2 it had the lowest surface energy, by only 1 to 3%, of 39 endings of 9 low-index faces that aren't polar, each in its smallest cell, at chemical potentials midway between those of the film's equilibria with its two neighbouring solids. In rev-vdW-DF2's tests of this slab with Cl, CO and an adatom, a finer k-mesh than the energies' moved an energy of adsorption by up to 0.01 eV (0.8%), a wider cell (where the site was the same) by 0.009 eV (0.7%), and more held layers by 0.03 eV (2.3%), where the percentages are of those energies' mean size.", "method": "Plane-wave PAW DFT in our DFT code. rev-vdW-DF2 made the structures and vibrations, from starts that learned potentials proposed, and r²SCAN+rVV10, optB88-vdW and RPBE are single points on those structures. optB88-vdW is close kin to rev-vdW-DF2, so their agreement shows little. RPBE has no dispersion, so it binds large fragments too weakly, to the slab and to each other. A star marks what is adsorbed. Energies are electronic, with no zero-point energy unless they say so. PET-MAD ran with D3 dispersion. The slab is Ni42Si48, with its lowest 51 atoms held, in a cell of 1.16 nm² by 25 Å, with a dipole correction. Its k-mesh is 2×2 shifted for structures and 3×3 shifted for energies, which are extrapolated from a Gaussian smearing of 0.2 eV. Each energy had a search for lower electronic states. rev-vdW-DF2's also tested for a magnet, and the other methods have spin only where it found one. In a bond or a structure the slab's atoms are marked (s) and the layer's (l), and z is from the slab's highest atom under the layer alone. Atoms count as bonded within 1.22 times the sum of their covalent radii plus 0.1 Å, and hollows of different stacking aren't told apart. Wavenumbers are with the slab held still, so by the reduced mass the stretch of a bond to one of its atoms is too low, by up to about half where that atom is much the lighter. The layer is held still too, so the stretch of a heavy atom's bond to one of its light atoms can be several times too low. The layer serves as the surface. Its atoms stay near their places in the lowest arrangement found in which all touch the slab, and none of the slab's moves by over about 1.8 Å. Each energy is taken against that layer alone. Whatever the equation names is added to the whole layer. Whether such a layer would form, or last at a process's temperature, isn't tested here.", "the_layer_alone_in_rev-vdW-DF2": {"copies_by_their_bonds": {"Si to 2 Ni and 3 Si": 3}}, "known_errors": ["Against 9 binding energies of H, O and small molecules on Ru, Rh and Ir, derived from measurements, the mean absolute error was 0.33 eV (29% of the mean size) in rev-vdW-DF2, 0.49 (43%) in r²SCAN+rVV10, 0.33 (29%) in optB88-vdW and 0.29 (25%) in RPBE. In rev-vdW-DF2, all of them were too strong. RPBE's error is mostly that of NH₃ and two alkanes, which it binds too weakly or not at all. In rev-vdW-DF2, 7 differences between them of over 0.2 eV (0.61 on average) were 25% off, and 100% had the right sign. So rev-vdW-DF2 missed our pass mark (0.2 eV and 25%, with differences under 50% off and 85% right in sign). Trends between faces are barely tested. No measured case had a halogen, a precursor or a large ligand, or was on Mo or a compound.", "That check is of clean faces. Among spectators only two values were checked, water's binding among O on Ru and CO's barrier to burning among O on Rh (with 0.44 of a layer, against the measured 0.5), and the mean absolute error was 0.18 eV (20% of the mean size) in rev-vdW-DF2, 0.33 (37%) in r²SCAN+rVV10, 0.18 (21%) in optB88-vdW and 0.27 (30%) in RPBE. These are too few for a pass.", "A lower arrangement may exist. A fragment that is no step's reactant has seldom had such a start.", "Of 161 random states and tops on covered faces, a search twice as long from another seed found one lower by over 0.1 eV for 29 (18%), by 1.12 eV at most, and only a higher one for 25. It found one for 1 of the 2 that had none.", "In 14 random cases with no spin in the narrower cells, VASP's r²SCAN+rVV10 gave the saddles' heights over their two ends within 0.008 eV of this program's on average (1.0% of their mean size), and 0.04 eV at worst."], "search": "The learned potential PET-MAD relaxed 32 starts. Another learned potential relaxed the lowest again, with more starts. DFT relaxed 3 of the proposed structures.", "reaction": "I(g) → I*", "its_energy_eV": {"covered": {"rev-vdW-DF2": -2.49, "r²SCAN+rVV10": -2.56, "optB88-vdW": -2.49, "RPBE": -2.06, "range": "0.50 eV, 21% of their mean size (0.07 eV without RPBE)", "signs": "agree"}, "clean": {"rev-vdW-DF2": -2.8, "r²SCAN+rVV10": -2.91, "optB88-vdW": -2.8, "RPBE": -2.33}}, "rise_from_the_clean_face_eV": {"rev-vdW-DF2": 0.31, "r²SCAN+rVV10": 0.35, "optB88-vdW": 0.31, "RPBE": 0.27, "range": "0.08 eV, 26% of their mean size (0.04 eV without RPBE)", "signs": "agree"}, "in_rev-vdW-DF2": {"bonded": "I to 1 Si", "bonded_on_the_clean_face": "I to 1 Si", "bonds_to_the_slab_Å": {"I1–Si(l)": [2.51]}, "bader_charge_e": -0.42, "work_function_eV": {"the_layer_alone": 4.85, "with_it": 4.99}, "structure_Å": "I1 0.00 0.00 2.80; Si(l) 0.04 -1.17 0.58"}, "run_times": ["a search for a fragment's layers with the learned potential PET-MAD (111 atoms): 1,681 s on 16 vCPUs (AMD EPYC).", "anneals by molecular dynamics, and relaxations with a learned potential, and not DFT (93 atoms): 109 s on one shared H100.", "relaxations with a learned potential, and not DFT, 2 runs (93 to 94 atoms): 1 to 4 s each on one shared H100.", "rev-vdW-DF2 relaxation of a slab in our DFT code, 5 runs (93 to 94 atoms): 56 to 277 s each on 16 vCPUs (AMD EPYC, Intel Xeon).", "rev-vdW-DF2 single point on a slab in our DFT code, with a search for lower electronic states, 3 runs (93 to 94 atoms): 19 to 304 s each on 16 vCPUs (AMD EPYC).", "a search for a fragment's poses with the learned potential PET-MAD (94 atoms): 71 s on 16 vCPUs (Intel Xeon).", "r²SCAN+rVV10 single point on a slab in our DFT code, with a search for lower electronic states, 2 runs (93 to 94 atoms): 115 to 116 s each on 16 vCPUs (AMD EPYC).", "optB88-vdW single point on a slab in our DFT code, with a search for lower electronic states, 2 runs (93 to 94 atoms): 39 to 56 s each on 16 vCPUs (AMD EPYC).", "RPBE single point on a slab in our DFT code, with a search for lower electronic states, 2 runs (93 to 94 atoms): 47 to 51 s each on 16 vCPUs (AMD EPYC).", "rev-vdW-DF2 force constants of an adsorbate by finite differences in our DFT code (94 atoms): 96 s on 16 vCPUs (AMD EPYC)."]}